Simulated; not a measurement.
{"formula": "Sc4Pt3Ga", "space_group": "R-3m", "property": "orbital make-up of the electronic states", "method": {"name": "r²SCAN, with Löwdin's projections of the states", "program": "our DFT code", "known_error": "In our tests on 61 crystals, our DFT code and VASP agreed within 0.05 eV on a centre and 1 point on a share nine times in ten, but another choice of orbitals often changes a share by 10 to 60% of itself, and typically moves a centre by 0.1 eV, or by 0.3 for an early metal's d and 0.7 for a metal's p."}, "notes": ["Our DFT code projects the states on free atoms' orbitals, made orthogonal by Löwdin's method, and our own script averages over energy, so counts and shares are approximate.", "A shell's centre is the mean energy of the middle 80% of its filled states, over all its element's atoms, and its marks are the means around their 10% and 90% points. Its count includes its share of the bonds, so a formally empty shell has one too.", "Energies are from the Fermi level, and states are counted down to −12 eV, or −17 for Sc 3d, Ga 4s and Ga 4p. A shell may have gaps between its marks, so its centre is a mean and needn't be a level. Weight in a distant band can pull a mark far out, and the centre too.", "Densities of states are of both spins, and are converged to about 5%, except beside narrow peaks and in dips. Those at the Fermi level are averaged over about 0.1 eV, so beside a steep edge they take in its tail.", "The rest of the states lies in shells that aren't named, such as most elements' outer s, or in no orbital, as between the atoms. Most metals' empty p shells aren't projected on, so their neighbours' counts and shares take in part of that weight.", "The d shell of Sc is wide enough to take in part of the neighbours' states, so its weight in the filled states and at the Fermi level can be too high.", "These states are calculated without spin–orbit coupling, which would split Pt 5d."], "structure": {"cell": {"a": 4.662, "c": 22.96}, "sites": [["Sc", "6c", 0, 0, 0.1216], ["Sc", "6c", 0, 0, 0.3726], ["Pt", "3a", 0, 0, 0], ["Pt", "6c", 0, 0, 0.2423], ["Ga", "3b", 0, 0, 0.5]], "relaxed_in": "r²SCAN", "starting_structure": "a calculated one from the Alexandria database"}, "values": {"filled_shells": {"Sc 3d": {"electrons_per_atom": 1.8, "centre_eV": -2.75, "lower_mark_eV": -5.1, "upper_mark_eV": -0.4}, "Pt 5d": {"electrons_per_atom": 9.0, "centre_eV": -3.76, "lower_mark_eV": -4.8, "upper_mark_eV": -2.4}, "Ga 4s": {"electrons_per_atom": 1.3, "centre_eV": -6.64, "lower_mark_eV": -8.2, "upper_mark_eV": -2.1}, "Ga 4p": {"electrons_per_atom": 2.7, "centre_eV": -2.65, "lower_mark_eV": -5.4, "upper_mark_eV": -0.4}}, "states_at_the_fermi_level_per_eV_per_atom": 0.52, "mean_states_per_eV_per_atom_in_ranges_from_the_fermi_level": {"−1.5 to 0 eV": 0.51, "−0.3 to 0 eV": 0.52, "0 to 0.3 eV": 0.57, "0 to 1.5 eV": 0.9}, "shares_at_the_fermi_level_percent": {"Sc 3d": 54, "Pt 5d": 18, "Ga 4p": 8, "Ga 4s": 1, "the rest": 19}, "states_at_the_fermi_level_per_eV_per_atom_of_its_element": {"Sc 3d": 0.56, "Pt 5d": 0.25, "Ga 4s": 0.038, "Ga 4p": 0.33}}, "ground_state": {"method": "r²SCAN", "program": "our DFT code", "energy_above_hull_meV_per_atom": 28, "magnetic_order": "none"}, "notes_on_the_results": {"notes": ["Within 1.5 eV of the Fermi level the density of states, per eV and atom and averaged over about 0.1 eV, is highest (1.72) at the upper end of that range. Within 1.5 eV of the Fermi level it is lowest (0.41) at the lower end of that range."]}, "run_times": {"this_property": ["Our DFT code, r²SCAN single point with density of states (8 atoms, 9×9×9 k-mesh, 17×17×17 k-mesh for the density of states): 23 s on 16 vCPUs (AMD EPYC)."]}}